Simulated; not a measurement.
{"formula": "SrBiPuO6", "space_group": "P-31c", "property": "altermagnetism and spin splitting", "method": {"name": "r²SCAN+U (U = 1 eV on Pu)", "program": "dft", "known_error": "Its classing of a given order agreed with a second analysis for all 137 antiferromagnets in our tests, so it is as sure as the calculated order and structure."}, "notes": ["The values leave out spin–orbit coupling.", "The remaining notes are on the crystal's structure and ground state.", "The moments on plutonium are the spins alone, without the orbital moment, which opposes the spin and is usually as large or larger. The real moments on plutonium, and their order, may be quite different, or they may vanish.", "With spin–orbit coupling a gap in r²SCAN+U is usually too narrow, so it needn't be nearer the real one than the gap without.", "r²SCAN+U can choose the wrong magnetic order, or give one to a crystal that really has none."], "caution": "The crystal's structure or ground state is in some doubt; see the notes after the results.", "values": {"is_altermagnet": false, "largest_spin_moment_within_a_sphere_μB": 1.29}, "structure": {"cell": {"a": 5.867, "c": 9.987}, "sites": [["Sr", "2b", 0, 0, 0], ["Bi", "2c", "1/3", "2/3", 0.25], ["Pu", "2d", "2/3", "1/3", 0.25], ["O", "12i", 0.0419, 0.3844, 0.64]], "relaxed_in": "r²SCAN+U (U = 1 eV on Pu)", "starting_structure": "a calculated one from the Alexandria database"}, "ground_state": {"method": "r²SCAN+U", "program": "dft", "energy_above_hull_meV_per_atom": 130, "magnetic_order": "antiferromagnetic"}, "notes_on_the_results": {"notes": ["In the calculated order, spins are opposed in 2/3 of the Pu–Pu pairs at 5.87 Å and in 1/3 at 6.03 Å. The real crystal's pattern can be another.", "It isn't an altermagnet, since a translation takes one spin's atoms to the other's, which makes the two spins' bands the same at every k-point. None of the orders that were searched is one.", "The remaining notes are on the crystal's structure and ground state.", "The ground state's band edges weren't searched for again with spin–orbit coupling, so its gap with that may be too wide."]}}